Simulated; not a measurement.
{"formula": "Tb12Os5C15", "space_group": "P-62m", "property": "electric field gradients and quadrupole couplings", "method": {"name": "r²SCAN", "program": "our DFT code", "known_error": "These runs use our DFT code's usual PAW data, as the ground state did."}, "notes": ["The gradients are for atoms at rest. Vzz is the tensor's principal value of largest size. A coupling is the size of eQVzz/h, for the isotope's tabulated quadrupole moment Q (Stone, IAEA, INDC(NDS)-0833, 2021). A site's number counts its element's sites in the structure's order.", "Spin–orbit coupling is left out, which can move the gradients at and beside Os. In our tests it moved some heavy elements' by next to nothing, and Bi's in Bi₂Se₃ by over half.", "The gradients are those of the magnetic state, whose order, uneven filling of the orbitals or slight distortion can give a site a gradient or an asymmetry that the structure's symmetry forbids. Where it makes a site's atoms differ, the largest is given. An NQR line leaves out the hyperfine field of that order, which would split it.", "In our tests on five metals of lanthanides with 4f in the core, each relaxed in both codes, our DFT code's and VASP's gradients at atoms other than the lanthanide and Pt differed by up to a quarter, and small ones and their asymmetries by more.", "Any hyperfine field from the 4f moments of Tb is left out.", "The remaining notes are on the crystal's structure and ground state.", "Tb is calculated as trivalent, with its 4f electrons held in the core, so their moment and levels are left out. Its PAW file is pslibrary's, regenerated with an added f projector that was set by agreement with VASP.", "The ground state's values with spin–orbit coupling are our DFT code's without it, plus the changes that VASP finds in r²SCAN, since our DFT code can't add it with our PAW files that hold 4f electrons in the core."], "caution": "The crystal's structure or ground state is in some doubt; see the notes after the results.", "structure": {"cell": {"a": 10.713, "c": 5.101}, "sites": [["Tb", "3f", 0.2064, 0, 0], ["Tb", "3f", 0.5656, 0, 0], ["Tb", "6k", 0.1839, 0.4559, 0.5], ["Os", "2c", "1/3", "2/3", 0], ["Os", "3g", 0.8392, 0, 0.5], ["C", "3g", 0.2068, 0, 0.5], ["C", "3g", 0.5408, 0, 0.5], ["C", "3g", 0.6651, 0, 0.5], ["C", "6j", 0.1855, 0.4697, 0]], "relaxed_in": "r²SCAN", "starting_structure": "a calculated one from the Materials Project"}, "values": {"sites": {"Tb1": {"Vzz_1e21_V_per_m2": null}, "Tb2": {"Vzz_1e21_V_per_m2": null}, "Tb3": {"Vzz_1e21_V_per_m2": null}, "Os1": {"Vzz_1e21_V_per_m2": 33.3, "asymmetry": 0.0, "Vzz_axis": "along c", "isotope": "189Os", "quadrupole_coupling_size_MHz": 693, "highest_NQR_line_MHz": 346}, "Os2": {"Vzz_1e21_V_per_m2": 57.8, "asymmetry": 0.34, "Vzz_axis": "along c", "isotope": "189Os", "quadrupole_coupling_size_MHz": 1202, "highest_NQR_line_MHz": 613}, "C1": {"Vzz_1e21_V_per_m2": 2.55, "asymmetry": 0.34}, "C2": {"Vzz_1e21_V_per_m2": -2.61, "asymmetry": 0.75}, "C3": {"Vzz_1e21_V_per_m2": -4.38, "asymmetry": 0.34}, "C4": {"Vzz_1e21_V_per_m2": -2.54, "asymmetry": 0.47}}}, "ground_state": {"method": "r²SCAN", "program": "our DFT code", "energy_above_hull_meV_per_atom": 0, "magnetic_order_without_4f_moments": "ferromagnetic", "kind_of_order_is_decided_in_this_method": false}, "notes_on_the_results": {"notes": ["In 10²¹ V/m², Vzz comes out as −19.0 (asymmetry 0.35) at Tb1, +9.89 (asymmetry 0.64) at Tb2 and +11.5 (asymmetry 0.32) at Tb3. That isn't given as a value, since the 4f electrons are frozen as a round shell, which leaves out their own gradient.", "By Löwdin's projections in our DFT code, Os1's d orbitals hold 6.59 electrons, and dxy + dx²−y² − (dxz + dyz)/2 − dz² is −0.49, with z along the axis of Vzz; Os2's d orbitals hold 6.76 electrons, and dxy + dx²−y² − (dxz + dyz)/2 − dz² is −0.41, with z along the axis of Vzz. These counts move charge from anions to cations, so they compare only between sites with like neighbours, and to about 0.03 electron. A positive imbalance makes Vzz more positive, but uneven p orbitals, which aren't counted, often outweigh it.", "At C1, C2, C3 and C4, a coarser mesh of k-points may change the gradient by up to a quarter, or by 0.04 × 10²¹ V/m² where it is small.", "We haven't compared a gradient at Os1 and Os2 with measurement, so the known error doesn't cover it.", "The remaining notes are on the crystal's structure and ground state.", "The magnetic order is undecided, since a rougher run with opposed spins, which are slight within the atomic spheres, ended near or below parallel spins and wasn't followed up. DFT often gives a metal weak moments, outside its 4f shells, that the real one lacks, so this one's may not be real. In the real crystal, ordered 4f spins can induce such weak moments, and set their order."]}, "run_times": {"this_property": ["Our DFT code, r²SCAN single point with electric field gradients (32 atoms, 250 k-points, spin-polarised): 21 min on 4 vCPUs (Intel Xeon).", "Our DFT code, r²SCAN single point with electric field gradients on a coarser k-mesh as a check (32 atoms, 128 k-points, spin-polarised): 6.5 min on 4 vCPUs (Intel Xeon).", "Our DFT code, r²SCAN single point (32 atoms, 250 k-points, spin-polarised): 3.1 min on 16 vCPUs (AMD EPYC).", "Together these used 2.7 vCPU-hours."]}}